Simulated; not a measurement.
{"material": "amorphous HfO₂ on Si₃Ge", "family": "amorphous insulators on silicon, germanium and other cubic channels", "design": {"channel": "Si3Ge", "host": "Hf", "guest": null, "share": 0.5, "nitrogen": 0}, "what": "one periodic stack of amorphous HfO₂ and Si₃Ge(001), with two interfaces", "formula": "Hf38Ge24O92Si64", "method": "A stack is periodic, with two abrupt interfaces on Si₃Ge(001), and has no native oxide, interlayer, hydrogen or fixed charge. The insulator has just enough extra anions to take the electrons of the faces' cut bonds. The channel is an unstrained, ordered cell of eight atoms, and not a random alloy. The insulator was melted and quenched between the faces by the learned potential PET-MAD, with every mass set to 25 u, under restraints that keep the channel whole, its back bonds free of anions, the anions apart and the film unpolarised. Then r²SCAN relaxed it for up to about eight steps at one k-point, with the channel's inner planes held, and lined up the two sides by the potentials at their atoms. The insulator's edges are medians over 6 cells of the glass alone, which PET-MAD quenched and r²SCAN relaxed. They are from PBE0 with 1/ε∞ of exact exchange, in one snapshot of PET-MAD's zero-point and 300 K vibrations. The channel's edges are HSE06's at r²SCAN's lattice, with the valence edge raised as spin–orbit coupling raises r²SCAN's. The code is our DFT code, but for the channel's lattice and spin–orbit shift and the glass's ε∞, which are VASP's.", "check_against_measurements": {"summary": "This method failed its check, against internal photoemission from one group on 12 channels and photoemission from seven groups on silicon. Between channels, a change in the insulator's conduction edge over the channel's valence edge was 0.68 eV off (root mean square), where 0.5 was allowed and predicting no change gives 0.70. A change of insulator was 0.69 eV off for electrons, against 0.64, and 0.87 for holes, against 0.92. Without silica, both were about twice as far off as predicting no change. Against internal photoemission, the conduction edges of insulators other than silica lay 0.5 eV too low on silicon, on average, and 0.5 eV too high on germanium. Barriers for holes were 0.7 eV too high on average, and Al₂O₃'s and HfO₂'s on silicon 0.9 to 2.3 eV too high. Nine of the alloy channels weren't compared, SiGe among them. The channel's gap, which the barrier for electrons subtracts, is unchecked, as are the density, the permittivity and the bonds.", "properties": {}}, "caveats": ["The potential feels no long-range field, and it sets where the ions near the interface end up, and so the interface's dipole. Melting eight pairs again in r²SCAN moved their mean barriers by up to 0.7 eV, and the standard errors leave that out.", "A stack has a gap if r²SCAN gives it over 0.3 eV at its one k-point. The others are averaged in, and the mean is unsound if they are the majority.", "By our own rule, a cell is partly crystallised if its cations' strongest Bragg peak is over half a perfect crystal's. Glassy ones have 0.15 to 0.4 of it, and some lie between.", "The hybrid's gaps of these glasses can miss those of real films by about 2 eV either way. Silica's is 9.9 eV against a measured 8.9 (Afanas'ev and Stesmans, 2000)."], "against_photoemission": "This very pair wasn't compared. In the check's HfO₂ on Si, the insulator's conduction edge over the channel's valence edge is 0.65 eV below the median of 3 series of measurements (whose values span 0.1 eV), and the barrier for holes is 1.12 eV above the median of 6 series of measurements (whose values span 0.6 eV). This design may miss by another amount.", "this_stack": {"electron_barrier_ev": 1.582, "hole_barrier_ev": 3.736, "r2scan_gap_at_one_k_point_ev": 1.265}, "mean_of_all_stacks": {"electron_barrier_ev": 1.704, "hole_barrier_ev": 3.613, "percent_with_a_gap": 100.0}, "partly_crystallised": false, "strongest_bragg_peak_of_the_cations": 0.291, "mean_atom_of_the_channel_faces": {"bonds_to_insulator_anions": 2.062, "bonds_to_insulator_cations": 0.0, "bonds_along_the_face": 0.0, "share_with_under_four_bonds": 0.0}, "largest_force_left_ev_angstrom": 0.099, "quench_ps": 14.1, "structure_from_learned_potential": {"lattice_angstrom": [[10.99, 0.0, 0.0], [0.0, 10.99, 0.0], [0.0, 0.0, 29.538]], "sites_fractional": [["Si", 0.9656, 0.9826, 0.4689], ["Si", 0.2862, 0.2598, 0.4706], ["Si", 0.977, 0.4812, 0.4681], ["Si", 0.2734, 0.7799, 0.4636], ["Si", 0.4786, 0.9912, 0.4649], ["Si", 0.7715, 0.2714, 0.463], ["Si", 0.4763, 0.4806, 0.4696], ["Si", 0.7766, 0.7611, 0.4671], ["Ge", 0.1286, 0.3671, 0.4267], ["Si", 0.3823, 0.1317, 0.4168], ["Ge", 0.1186, 0.8805, 0.422], ["Si", 0.377, 0.6271, 0.4217], ["Ge", 0.6211, 0.3776, 0.4211], ["Si", 0.8744, 0.1251, 0.4192], ["Ge", 0.6257, 0.8706, 0.4239], ["Si", 0.8826, 0.6258, 0.4191], ["Si", 0.0035, 0.2491, 0.3742], ["Ge", 0.2488, 0.0041, 0.3729], ["Si", 0.0027, 0.7515, 0.3726], ["Ge", 0.2482, 0.499, 0.3752], ["Si", 0.5038, 0.2535, 0.3712], ["Ge", 0.7472, 0.9991, 0.3733], ["Si", 0.5015, 0.7484, 0.3739], ["Ge", 0.7502, 0.5037, 0.373], ["Si", 0.1236, 0.1264, 0.3256], ["Si", 0.3764, 0.3736, 0.3256], ["Si", 0.1236, 0.6264, 0.3256], ["Si", 0.3764, 0.8736, 0.3256], ["Si", 0.6236, 0.1264, 0.3256], ["Si", 0.8764, 0.3736, 0.3256], ["Si", 0.6236, 0.6264, 0.3256], ["Si", 0.8764, 0.8736, 0.3256], ["Si", 0.9986, 0.0014, 0.2801], ["Si", 0.2514, 0.2486, 0.2801], ["Si", 0.9986, 0.5014, 0.2801], ["Si", 0.2514, 0.7486, 0.2801], ["Si", 0.4986, 0.0014, 0.2801], ["Si", 0.7514, 0.2486, 0.2801], ["Si", 0.4986, 0.5014, 0.2801], ["Si", 0.7514, 0.7486, 0.2801], ["Ge", 0.1236, 0.3736, 0.2336], ["Si", 0.3764, 0.1264, 0.2336], ["Ge", 0.1236, 0.8736, 0.2336], ["Si", 0.3764, 0.6264, 0.2336], ["Ge", 0.6236, 0.3736, 0.2336], ["Si", 0.8764, 0.1264, 0.2336], ["Ge", 0.6236, 0.8736, 0.2336], ["Si", 0.8764, 0.6264, 0.2336], ["Si", 0.9986, 0.2486, 0.186], ["Ge", 0.2514, 0.0014, 0.186], ["Si", 0.9986, 0.7486, 0.186], ["Ge", 0.2514, 0.5014, 0.186], ["Si", 0.4986, 0.2486, 0.186], ["Ge", 0.7514, 0.0014, 0.186], ["Si", 0.4986, 0.7486, 0.186], ["Ge", 0.7514, 0.5014, 0.186], ["Si", 0.1236, 0.1264, 0.1395], ["Si", 0.3764, 0.3736, 0.1395], ["Si", 0.1236, 0.6264, 0.1395], ["Si", 0.3764, 0.8736, 0.1395], ["Si", 0.6236, 0.1264, 0.1395], ["Si", 0.8764, 0.3736, 0.1395], ["Si", 0.6236, 0.6264, 0.1395], ["Si", 0.8764, 0.8736, 0.1395], ["Si", 0.0084, 0.9958, 0.0939], ["Si", 0.2591, 0.2401, 0.0967], ["Si", 0.0029, 0.4981, 0.0929], ["Si", 0.2606, 0.7411, 0.0911], ["Si", 0.5047, 0.9958, 0.0913], ["Si", 0.7529, 0.2457, 0.0921], ["Si", 0.5044, 0.4988, 0.0897], ["Si", 0.75, 0.749, 0.0957], ["Ge", 0.1346, 0.3599, 0.0522], ["Si", 0.3766, 0.1251, 0.0456], ["Ge", 0.1349, 0.8677, 0.0447], ["Si", 0.3901, 0.6272, 0.0393], ["Ge", 0.6338, 0.3697, 0.0406], ["Si", 0.8857, 0.1202, 0.0492], ["Ge", 0.6174, 0.8503, 0.0449], ["Si", 0.873, 0.6269, 0.0492], ["Si", 0.0102, 0.2432, 0.0043], ["Ge", 0.2613, 0.9973, 0.9875], ["Si", 0.9842, 0.7596, 0.0037], ["Ge", 0.264, 0.4666, 0.9979], ["Si", 0.4824, 0.2598, 0.998], ["Ge", 0.7807, 0.9688, 0.0045], ["Si", 0.5134, 0.7024, 0.9739], ["Ge", 0.7521, 0.5207, 0.9916], ["O", 0.2291, 0.7394, 0.5132], ["O", 0.9244, 0.0755, 0.7914], ["O", 0.5252, 0.529, 0.52], ["Hf", 0.3454, 0.3437, 0.7473], ["O", 0.9697, 0.2803, 0.8979], ["O", 0.1107, 0.1542, 0.6256], ["O", 0.0933, 0.2924, 0.6954], ["O", 0.3803, 0.2918, 0.8114], ["Hf", 0.5789, 0.9877, 0.9232], ["O", 0.5821, 0.3728, 0.6875], ["O", 0.4409, 0.8094, 0.8586], ["O", 0.9006, 0.4209, 0.6911], ["Hf", 0.0274, 0.8322, 0.9113], ["O", 0.9821, 0.5752, 0.7713], ["Hf", 0.0104, 0.5345, 0.5854], ["O", 0.376, 0.3758, 0.4858], ["O", 0.8012, 0.4491, 0.5749], ["O", 0.5703, 0.8256, 0.9519], ["O", 0.8817, 0.6664, 0.6042], ["O", 0.044, 0.6992, 0.9584], ["O", 0.7296, 0.6257, 0.8151], ["O", 0.9019, 0.151, 0.6959], ["O", 0.3815, 0.6614, 0.599], ["O", 0.0754, 0.2224, 0.8273], ["O", 0.195, 0.7631, 0.8815], ["Hf", 0.0878, 0.6603, 0.8239], ["O", 0.2811, 0.6378, 0.813], ["Hf", 0.7262, 0.6205, 0.5739], ["O", 0.4593, 0.5108, 0.7516], ["O", 0.9089, 0.3041, 0.7663], ["O", 0.5364, 0.7867, 0.7666], ["Hf", 0.5736, 0.1602, 0.8174], ["O", 0.8372, 0.534, 0.9406], ["O", 0.4037, 0.6646, 0.9389], ["O", 0.6736, 0.7822, 0.6094], ["O", 0.669, 0.0204, 0.7889], ["O", 0.9076, 0.9424, 0.6237], ["Hf", 0.5828, 0.5481, 0.6988], ["Hf", 0.3542, 0.0626, 0.5576], ["O", 0.7388, 0.9243, 0.6892], ["Hf", 0.7759, 0.0747, 0.652], ["O", 0.7202, 0.2273, 0.5118], ["O", 0.5568, 0.335, 0.5927], ["Hf", 0.828, 0.7892, 0.655], ["O", 0.0851, 0.798, 0.7826], ["O", 0.569, 0.3248, 0.8625], ["O", 0.1586, 0.6293, 0.5873], ["Hf", 0.5311, 0.2214, 0.6504], ["O", 0.7248, 0.0381, 0.9548], ["Hf", 0.2811, 0.0228, 0.7708], ["O", 0.0836, 0.1595, 0.9673], ["O", 0.7487, 0.1439, 0.8511], ["Hf", 0.2054, 0.3552, 0.8394], ["O", 0.0653, 0.3709, 0.6033], ["Hf", 0.9571, 0.2845, 0.6469], ["O", 0.8037, 0.4131, 0.8451], ["O", 0.8706, 0.8712, 0.4806], ["Hf", 0.8208, 0.9729, 0.8294], ["Hf", 0.825, 0.6649, 0.7572], ["O", 0.905, 0.8699, 0.9763], ["O", 0.5305, 0.5945, 0.847], ["Hf", 0.3686, 0.6207, 0.8758], ["O", 0.8834, 0.1695, 0.5943], ["Hf", 0.5865, 0.9586, 0.7314], ["O", 0.787, 0.8239, 0.789], ["Hf", 0.3689, 0.6855, 0.7554], ["O", 0.3098, 0.4288, 0.6092], ["Hf", 0.2474, 0.7893, 0.5772], ["O", 0.9393, 0.3562, 0.9819], ["O", 0.2367, 0.0077, 0.835], ["Hf", 0.1221, 0.8197, 0.7174], ["Hf", 0.4267, 0.2762, 0.8998], ["O", 0.735, 0.6928, 0.5136], ["Hf", 0.0715, 0.4748, 0.7206], ["O", 0.2243, 0.1899, 0.7561], ["O", 0.1187, 0.0016, 0.7287], ["O", 0.2477, 0.2216, 0.8908], ["O", 0.6769, 0.8985, 0.8708], ["O", 0.6473, 0.2937, 0.7783], ["Hf", 0.0234, 0.0419, 0.5838], ["O", 0.3039, 0.8547, 0.7437], ["O", 0.9963, 0.0419, 0.5177], ["Hf", 0.7599, 0.3177, 0.7212], ["O", 0.7205, 0.6772, 0.6965], ["O", 0.9606, 0.9944, 0.8811], ["Hf", 0.5, 0.7901, 0.6316], ["O", 0.589, 0.5672, 0.6211], ["O", 0.9458, 0.761, 0.7055], ["O", 0.0081, 0.5323, 0.5181], ["O", 0.4939, 0.0536, 0.5147], ["O", 0.1624, 0.9686, 0.9284], ["Hf", 0.0367, 0.1635, 0.7493], ["Hf", 0.3081, 0.9118, 0.8838], ["O", 0.3737, 0.173, 0.6098], ["O", 0.9597, 0.7344, 0.863], ["O", 0.4909, 0.919, 0.676], ["O", 0.7164, 0.4945, 0.7473], ["O", 0.3849, 0.355, 0.971], ["Hf", 0.9929, 0.4524, 0.9264], ["O", 0.206, 0.6432, 0.7226], ["Hf", 0.6484, 0.4552, 0.819], ["O", 0.2068, 0.7882, 0.6495], ["Hf", 0.8847, 0.2591, 0.8342], ["O", 0.2638, 0.1781, 0.5159], ["O", 0.3707, 0.89, 0.4746], ["O", 0.0888, 0.4895, 0.8612], ["Hf", 0.0859, 0.1331, 0.899], ["O", 0.3771, 0.2382, 0.6897], ["O", 0.6412, 0.1157, 0.6074], ["O", 0.6163, 0.5983, 0.9738], ["O", 0.5209, 0.1853, 0.9516], ["Hf", 0.7276, 0.2754, 0.5752], ["O", 0.4365, 0.6649, 0.6848], ["O", 0.4579, 0.0671, 0.7667], ["Hf", 0.24, 0.2849, 0.6443], ["O", 0.6378, 0.133, 0.6992], ["O", 0.4083, 0.8893, 0.5844], ["Hf", 0.6139, 0.764, 0.829], ["O", 0.7625, 0.278, 0.6493], ["O", 0.1909, 0.4198, 0.7746], ["Hf", 0.2475, 0.6003, 0.6521], ["O", 0.3399, 0.4413, 0.881], ["O", 0.4795, 0.0922, 0.8727], ["O", 0.1588, 0.4748, 0.9528], ["O", 0.2604, 0.4381, 0.6913], ["O", 0.1897, 0.965, 0.569], ["O", 0.872, 0.3769, 0.4744], ["O", 0.3827, 0.9685, 0.9447], ["Hf", 0.4603, 0.4897, 0.5813], ["O", 0.0696, 0.5566, 0.6597]]}, "structure_after_r2scan": {"lattice_angstrom": [[10.99, 0.0, 0.0], [0.0, 10.99, 0.0], [0.0, 0.0, 29.538]], "sites_fractional": [["Si", 0.953, 0.9864, 0.4663], ["Si", 0.2784, 0.2689, 0.4699], ["Si", 0.9624, 0.4789, 0.4662], ["Si", 0.2624, 0.781, 0.4624], ["Si", 0.4651, 0.9932, 0.4658], ["Si", 0.7601, 0.269, 0.4599], ["Si", 0.4707, 0.4863, 0.4696], ["Si", 0.769, 0.7631, 0.4654], ["Ge", 0.1217, 0.3721, 0.4267], ["Si", 0.3776, 0.1376, 0.4176], ["Ge", 0.1106, 0.8838, 0.4215], ["Si", 0.3727, 0.6315, 0.4217], ["Ge", 0.6126, 0.3806, 0.4203], ["Si", 0.8661, 0.1262, 0.4165], ["Ge", 0.6163, 0.874, 0.4251], ["Si", 0.8754, 0.6276, 0.4183], ["Si", 0.0017, 0.2486, 0.3735], ["Ge", 0.2476, 0.0049, 0.3729], ["Si", 0.9998, 0.7502, 0.372], ["Ge", 0.2473, 0.4989, 0.3748], ["Si", 0.5008, 0.252, 0.3704], ["Ge", 0.7424, 0.996, 0.3722], ["Si", 0.5, 0.7486, 0.3734], ["Ge", 0.7476, 0.5032, 0.372], ["Si", 0.1236, 0.1264, 0.3256], ["Si", 0.3764, 0.3736, 0.3256], ["Si", 0.1236, 0.6264, 0.3256], ["Si", 0.3764, 0.8736, 0.3256], ["Si", 0.6236, 0.1264, 0.3256], ["Si", 0.8764, 0.3736, 0.3256], ["Si", 0.6236, 0.6264, 0.3256], ["Si", 0.8764, 0.8736, 0.3256], ["Si", 0.9986, 0.0014, 0.2801], ["Si", 0.2514, 0.2486, 0.2801], ["Si", 0.9986, 0.5014, 0.2801], ["Si", 0.2514, 0.7486, 0.2801], ["Si", 0.4986, 0.0014, 0.2801], ["Si", 0.7514, 0.2486, 0.2801], ["Si", 0.4986, 0.5014, 0.2801], ["Si", 0.7514, 0.7486, 0.2801], ["Ge", 0.1236, 0.3736, 0.2336], ["Si", 0.3764, 0.1264, 0.2336], ["Ge", 0.1236, 0.8736, 0.2336], ["Si", 0.3764, 0.6264, 0.2336], ["Ge", 0.6236, 0.3736, 0.2336], ["Si", 0.8764, 0.1264, 0.2336], ["Ge", 0.6236, 0.8736, 0.2336], ["Si", 0.8764, 0.6264, 0.2336], ["Si", 0.9986, 0.2486, 0.186], ["Ge", 0.2514, 0.0014, 0.186], ["Si", 0.9986, 0.7486, 0.186], ["Ge", 0.2514, 0.5014, 0.186], ["Si", 0.4986, 0.2486, 0.186], ["Ge", 0.7514, 0.0014, 0.186], ["Si", 0.4986, 0.7486, 0.186], ["Ge", 0.7514, 0.5014, 0.186], ["Si", 0.1236, 0.1264, 0.1395], ["Si", 0.3764, 0.3736, 0.1395], ["Si", 0.1236, 0.6264, 0.1395], ["Si", 0.3764, 0.8736, 0.1395], ["Si", 0.6236, 0.1264, 0.1395], ["Si", 0.8764, 0.3736, 0.1395], ["Si", 0.6236, 0.6264, 0.1395], ["Si", 0.8764, 0.8736, 0.1395], ["Si", 0.0043, 0.9959, 0.0951], ["Si", 0.2573, 0.2439, 0.0969], ["Si", 0.9999, 0.4998, 0.0938], ["Si", 0.2574, 0.7435, 0.0905], ["Si", 0.5092, 0.9941, 0.0932], ["Si", 0.7514, 0.2464, 0.0908], ["Si", 0.5008, 0.4988, 0.0889], ["Si", 0.7485, 0.751, 0.0962], ["Ge", 0.1258, 0.3611, 0.0529], ["Si", 0.3833, 0.1246, 0.0498], ["Ge", 0.1276, 0.8704, 0.0457], ["Si", 0.3823, 0.6256, 0.038], ["Ge", 0.6254, 0.3681, 0.0381], ["Si", 0.8789, 0.1122, 0.0484], ["Ge", 0.6075, 0.8431, 0.0456], ["Si", 0.8707, 0.6284, 0.0501], ["Si", 0.0309, 0.213, 0.0087], ["Ge", 0.2504, 0.016, 0.9998], ["Si", 0.975, 0.7659, 0.0045], ["Ge", 0.2455, 0.4673, 0.9963], ["Si", 0.4694, 0.2565, 0.996], ["Ge", 0.7635, 0.964, 0.0052], ["Si", 0.4976, 0.6918, 0.9729], ["Ge", 0.7428, 0.5255, 0.9951], ["O", 0.2133, 0.7295, 0.5102], ["O", 0.8708, 0.0753, 0.7878], ["O", 0.5225, 0.536, 0.5208], ["Hf", 0.3012, 0.3335, 0.7393], ["O", 0.9342, 0.2492, 0.8869], ["O", 0.0644, 0.143, 0.622], ["O", 0.0444, 0.2836, 0.6907], ["O", 0.3397, 0.2784, 0.8026], ["Hf", 0.549, 0.9846, 0.9233], ["O", 0.5334, 0.3614, 0.6836], ["O", 0.4002, 0.8053, 0.8584], ["O", 0.8514, 0.4124, 0.6853], ["Hf", 0.0058, 0.8195, 0.9082], ["O", 0.9293, 0.5595, 0.7665], ["Hf", 0.9667, 0.5275, 0.5833], ["O", 0.3678, 0.3857, 0.4913], ["O", 0.7608, 0.437, 0.5711], ["O", 0.5197, 0.8293, 0.9531], ["O", 0.8338, 0.6526, 0.6008], ["O", 0.0359, 0.7066, 0.9599], ["O", 0.6802, 0.6166, 0.8105], ["O", 0.8545, 0.1417, 0.6911], ["O", 0.3388, 0.6505, 0.5952], ["O", 0.0392, 0.2128, 0.8141], ["O", 0.1798, 0.761, 0.8858], ["Hf", 0.0398, 0.6348, 0.817], ["O", 0.2315, 0.628, 0.811], ["Hf", 0.679, 0.6081, 0.5668], ["O", 0.4118, 0.4996, 0.7471], ["O", 0.8618, 0.2986, 0.7607], ["O", 0.4866, 0.7778, 0.7636], ["Hf", 0.5185, 0.1528, 0.8138], ["O", 0.8364, 0.4996, 0.9466], ["O", 0.4034, 0.633, 0.9351], ["O", 0.6273, 0.7675, 0.604], ["O", 0.6125, 0.0075, 0.7872], ["O", 0.8624, 0.9298, 0.6192], ["Hf", 0.5349, 0.538, 0.6931], ["Hf", 0.3202, 0.0514, 0.5523], ["O", 0.6917, 0.9126, 0.6843], ["Hf", 0.7307, 0.0629, 0.6475], ["O", 0.6991, 0.2209, 0.5069], ["O", 0.5128, 0.3253, 0.5871], ["Hf", 0.7823, 0.777, 0.6497], ["O", 0.0326, 0.7795, 0.7789], ["O", 0.5153, 0.3141, 0.8585], ["O", 0.1132, 0.6266, 0.5847], ["Hf", 0.487, 0.2115, 0.6449], ["O", 0.6959, 0.025, 0.9552], ["Hf", 0.2335, 0.0131, 0.7656], ["O", 0.138, 0.1308, 0.9849], ["O", 0.6971, 0.1365, 0.8475], ["Hf", 0.1746, 0.3479, 0.8333], ["O", 0.0246, 0.3626, 0.6011], ["Hf", 0.9088, 0.2753, 0.6425], ["O", 0.747, 0.4021, 0.8405], ["O", 0.8645, 0.8709, 0.4808], ["Hf", 0.7704, 0.9656, 0.8256], ["Hf", 0.7744, 0.6563, 0.7526], ["O", 0.8864, 0.8677, 0.9773], ["O", 0.4762, 0.5906, 0.8389], ["Hf", 0.3232, 0.6223, 0.8763], ["O", 0.8387, 0.158, 0.5906], ["Hf", 0.5423, 0.9488, 0.7275], ["O", 0.7388, 0.8156, 0.7852], ["Hf", 0.3219, 0.6728, 0.7539], ["O", 0.2677, 0.4198, 0.6038], ["Hf", 0.2064, 0.782, 0.5739], ["O", 0.9655, 0.2925, 0.9705], ["O", 0.1883, 0.006, 0.831], ["Hf", 0.0737, 0.8069, 0.7144], ["Hf", 0.3814, 0.2705, 0.9005], ["O", 0.7233, 0.6919, 0.5109], ["Hf", 0.0238, 0.464, 0.7156], ["O", 0.1822, 0.1774, 0.7463], ["O", 0.0658, 0.9881, 0.7274], ["O", 0.2034, 0.2164, 0.8846], ["O", 0.6346, 0.8903, 0.8695], ["O", 0.6008, 0.2813, 0.7742], ["Hf", 0.9812, 0.0323, 0.58], ["O", 0.2525, 0.8413, 0.7421], ["O", 0.973, 0.0562, 0.5142], ["Hf", 0.7117, 0.3087, 0.7168], ["O", 0.6698, 0.67, 0.6924], ["O", 0.9154, 0.9693, 0.8712], ["Hf", 0.456, 0.7777, 0.6283], ["O", 0.541, 0.5525, 0.618], ["O", 0.8968, 0.7488, 0.7012], ["O", 0.9839, 0.5301, 0.5168], ["O", 0.4742, 0.0542, 0.5163], ["O", 0.1145, 0.9722, 0.9146], ["Hf", 0.9913, 0.1562, 0.7442], ["Hf", 0.2779, 0.9258, 0.8845], ["O", 0.3289, 0.1615, 0.6045], ["O", 0.9384, 0.7076, 0.8634], ["O", 0.4435, 0.9038, 0.6737], ["O", 0.6671, 0.485, 0.7425], ["O", 0.3649, 0.349, 0.97], ["Hf", 0.9808, 0.4173, 0.9243], ["O", 0.1596, 0.6303, 0.7197], ["Hf", 0.5938, 0.4478, 0.8136], ["O", 0.1641, 0.7798, 0.6478], ["Hf", 0.8324, 0.2518, 0.8287], ["O", 0.2443, 0.1807, 0.5125], ["O", 0.3526, 0.8956, 0.4775], ["O", 0.0493, 0.467, 0.8573], ["Hf", 0.049, 0.1049, 0.8732], ["O", 0.3316, 0.2301, 0.6825], ["O", 0.5971, 0.1042, 0.6028], ["O", 0.625, 0.6164, 0.9703], ["O", 0.4977, 0.1814, 0.9484], ["Hf", 0.6848, 0.2645, 0.5703], ["O", 0.3876, 0.6532, 0.6813], ["O", 0.4086, 0.0565, 0.7615], ["Hf", 0.193, 0.2759, 0.6372], ["O", 0.5912, 0.1215, 0.6947], ["O", 0.3682, 0.8797, 0.582], ["Hf", 0.5656, 0.7576, 0.8258], ["O", 0.7131, 0.2675, 0.6447], ["O", 0.1479, 0.4108, 0.7687], ["Hf", 0.2038, 0.5929, 0.6486], ["O", 0.3012, 0.4336, 0.876], ["O", 0.4287, 0.0789, 0.871], ["O", 0.1422, 0.473, 0.9496], ["O", 0.212, 0.427, 0.6852], ["O", 0.1487, 0.9559, 0.5647], ["O", 0.862, 0.3705, 0.4734], ["O", 0.3357, 0.9835, 0.9469], ["Hf", 0.4164, 0.4787, 0.575], ["O", 0.0238, 0.5504, 0.656]]}, "definitions": "The barrier for holes is the channel's valence edge less the insulator's, and that for electrons is the insulator's conduction edge less the channel's. By our own rule, the glass's valence edge passes over one filled level for every 20 anions, which in oxides usually puts it 0.2 to 0.7 eV under the highest, and with nitrogen can put it further. Its conduction edge passes over up to as many empty levels that are spread over fewer than ten atoms.", "run_times": ["r²SCAN and HSE06 on the channel's crystal in our DFT code (8 atoms): 120 s on 16 vCPUs (Intel Xeon).", "melt, quench and vibrations of the glass with PET-MAD, 6 runs (99 atoms): 858 to 1,550 s each on 4 vCPUs (AMD EPYC, Intel Xeon).", "r²SCAN relaxation of the glass in our DFT code, 6 runs (99 atoms): 121 to 575 s each on 16 vCPUs (AMD EPYC, Intel Xeon).", "levels of the glass in our DFT code, once with HSE06 and twice with dielectric-dependent PBE0, 6 runs (99 atoms): 457 to 883 s each on 16 vCPUs (AMD EPYC, Intel Xeon).", "melt and quench of the insulator on the channel with PET-MAD, 10 runs (218 atoms): 655 to 1,223 s each on 16 vCPUs (AMD EPYC, Intel Xeon).", "r²SCAN relaxation of the stack in our DFT code, 10 runs (218 atoms): 172 to 884 s each on 16 vCPUs (AMD EPYC, Intel Xeon)."]}